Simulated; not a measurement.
{"formula": "Mn2Co3Ge", "space_group": "Cmmm", "property": "magnetic moments under pressure", "method": {"name": "r²SCAN, from cells of slightly less and more volume with the shape and atoms relaxed, at 0 K", "program": "dft", "known_error": "In our tests of r²SCAN on three strongly magnetic metals, the net moment's fall with pressure was within 12% of the measured one in two of them, but three times too small in YFe₂, and in 29 crystals whose d ln m/d ln V was 1 or more, another meta-GGA found no magnetic order in half, and typically differed by a factor of two in the rest."}, "notes": ["r²SCAN can give V, Cr or Mn moments that are too large, or that the real metal lacks, and may then make it far too soft. In one test, on ten metals in which a third or more of the atoms were of those elements and had at least 1 μB, three bulk moduli were 24 to 43% below the measured ones, and the rest within 18%.", "The remaining notes are on the crystal's structure and ground state.", "r²SCAN puts the magnetic metals Cr, Fe and Co too low in energy beside many of their compounds, so one that has been made can seem unstable, most of all where that element is among its competing phases.", "r²SCAN can give a metal moments that are too large, or that the real one lacks, and can choose the wrong order.", "r²SCAN's large moments on Mn made several metals' volumes over 5% too large in our tests."], "caution": "The crystal's structure or ground state is in some doubt; see the notes after the results.", "structure": {"cell": {"a": 4.029, "b": 12.189, "c": 5.682}, "sites": [["Mn", "2a", 0, 0, 0], ["Mn", "2d", 0, 0, 0.5], ["Mn", "4i", 0, 0.3332, 0], ["Co", "4l", 0, 0.5, 0.2471], ["Co", "8n", 0, 0.1688, 0.2559], ["Ge", "4j", 0, 0.3414, 0.5]], "relaxed_in": "r²SCAN", "starting_structure": "a calculated one from the Alexandria database"}, "values": {"log_moment_slope_with_log_volume": 0.74, "hydrostatic_bulk_modulus_GPa": 178}, "ground_state": {"method": "r²SCAN", "program": "dft", "energy_above_hull_meV_per_atom": 59, "magnetic_order": "ferromagnetic"}, "notes_on_the_results": {"notes": ["With 2% less and more volume (steps of 0.02 in ln V), and the shape and atoms relaxed, in the same magnetic order, the pressure changes by +3.80 and −3.32 GPa, which is a bulk modulus of 178 GPa. Each 1% of volume changes a by 0.30%, b by 0.35% and c by 0.35%.", "The integral of the spin density's size, which is 1.77 μB per atom, changes by −1.35% when squeezed and by +1.61% when stretched, so d ln m/d ln V is 0.74. The net moment changes by −0.116 and +0.149 μB per formula unit.", "The remaining notes are on the crystal's structure and ground state.", "Another structure of this formula, one built by analogy with a form of Fe₂Co₃Ge, in space group P-3m1, lies 40 meV per atom below the crystal."]}, "run_times": {"this_property": ["r²SCAN relaxation in a fixed cell, 6 runs (12 atoms, 576 k-points, spin-polarised): from 37 s (3 steps) to 59 s (4 steps) on 16 vCPUs (AMD EPYC), summing to 5.1 min."]}}